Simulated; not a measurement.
{"formula": "Hf2Cr4Al3C3", "space_group": "C2/c", "property": "relaxed structure and formation energy", "method": {"name": "r²SCAN", "program": "dft", "known_error": "On magnetic metals in our tests, it missed measured formation enthalpies by 0.08 eV per atom and volumes by 2% on average. Its competing phases and elements may have used any of our builds. Put on one zero, their energies agreed within 0.13 meV per atom in nine of ten, but about one magnetic run in fifty ended in another state."}, "notes": ["A learned potential took the relaxation's first steps, and DFT finished it. No distortion of lower symmetry was looked for, except any that an order of spins or orbitals brings, so the crystal may be unstable against one.", "The values with spin–orbit coupling rest on a further run, with no atom moved and the spins started along c. All the others leave it out.", "The hull is built from a list of measured and predicted phases of these elements, in the same method. Most of those were relaxed by a learned potential and then loosely by DFT, which in a few left the potential's cell as it was.", "In our tests the cohesive energies of 22 transition metals missed by 0.4 eV per atom on average, and a compound carries its elements' errors in proportion.", "The states at the Fermi level are averaged over about 0.1 eV.", "A label such as Cr1 counts that element's sites, in the structure's order.", "Our list of phases has no other structure of this formula, so none was compared.", "r²SCAN puts the magnetic metals Cr, Fe and Co too low in energy beside many of their compounds, so one that has been made can seem unstable, most of all where that element is among its competing phases. In our tests, the formation energies of CoSb, Co₂P, Zr₂Co, HfCo₂, FeGe, FeSi and Cr₃Si lay about 0.1 to 0.2 eV per atom above measured ones, but those of Pt's alloys with Cr or Fe (CrPt₃, FePt, FePt₃ and Fe₃Pt) lay about as far below.", "r²SCAN can give a metal moments that are too large, or that the real one lacks, and can choose the wrong order."], "structure": {"cell": {"a": 9.003, "b": 5.204, "c": 13.201, "beta": 103.33}, "sites": [["Hf", "8f", 0.0431, 0.0813, 0.8881], ["Cr", "8f", 0.1087, 0.4108, 0.0764], ["Cr", "8f", 0.2273, 0.4188, 0.4236], ["Al", "4e", 0, 0.4294, 0.25], ["Al", "8f", 0.2429, 0.158, 0.2501], ["C", "4c", 0.25, 0.25, 0], ["C", "8f", 0.0854, 0.256, 0.4998]], "relaxed_in": "r²SCAN", "before_relaxation": {"source": "a calculated one from the Open Quantum Materials Database", "space_group": "C2/c", "cell": {"a": 8.968, "b": 5.196, "c": 13.152, "beta": 103.34}, "sites": [["Hf", "8f", 0.0426, 0.0813, 0.8865], ["Cr", "8f", 0.1078, 0.4093, 0.0748], ["Cr", "8f", 0.2286, 0.42, 0.4253], ["Al", "4e", 0, 0.4251, 0.25], ["Al", "8f", 0.2456, 0.1613, 0.2498], ["C", "4c", 0.25, 0.25, 0], ["C", "8f", 0.0855, 0.2562, 0.5]]}}, "values": {"formation_energy_eV_per_atom": -0.438, "energy_above_hull_meV_per_atom": 45, "cohesive_energy_eV_per_atom": 5.46, "band_gap_eV": 0.0, "states_at_fermi_level_per_eV_per_atom": 0.43, "unenhanced_sommerfeld_coefficient_mJ_per_K2_per_mol_of_atoms": 1.02, "density_g_per_cm3": 7.53, "volume_Å3_per_atom": 12.54, "magnetic_order": "antiferromagnetic", "kind_of_order_is_decided_in_this_method": true, "net_moment_μB_per_formula_unit": 0.0, "formation_energy_with_spin_orbit_eV_per_atom": -0.438, "band_gap_with_spin_orbit_eV": 0.0, "states_at_fermi_level_with_spin_orbit_per_eV_per_atom": 0.43, "dimensions_of_bonding": 3, "is_polar": false, "nearest_neighbours_Å": {"Cr–C": 1.98, "Hf–C": 2.27, "Al–Al": 2.6}, "neighbours": {"Hf": "3 C at 2.27 Å, 8 Cr (2 at 2.97, 2 at 2.99 and 4 at 3.06 Å), 6 Al at 3.06 to 3.24 Å and 2 Hf at 3.33 and 3.55 Å", "Cr1 and Cr2": "3 C at 1.98 to 1.99 Å, 5 Cr at 2.63 to 3.03 Å, 3 Al at 2.68 to 2.70 Å and 4 Hf at 2.97 to 3.06 Å", "Al1 and Al2": "4 Al at 2.60 to 2.61 Å, 4 Cr at 2.68 to 2.70 Å and 4 Hf at 3.06 to 3.24 Å", "C1 and C2": "4 Cr at 1.98 to 1.99 Å and 2 Hf at 2.27 Å [CCr₄Hf₂ octahedron, angles 83 to 99°]"}, "lowest_mixture_of_other_formulas": [{"formula": "Hf4Al3C6", "space_group": "P6_3/mmc", "share_of_atoms": 0.542, "formation_energy_eV_per_atom": -0.772, "structure_is_by_analogy": true}, {"formula": "Cr4Al", "space_group": "I4/m", "share_of_atoms": 0.347, "formation_energy_eV_per_atom": -0.113, "structure_is_from": "Alexandria"}, {"formula": "CrAl", "space_group": "Pm-3m", "share_of_atoms": 0.111, "formation_energy_eV_per_atom": -0.232, "structure_is_by_analogy": true}], "energy_above_that_mixture_meV_per_atom": 45}, "notes_on_the_results": {"notes": ["Through its 3 C, Hf shares edges with 1 Hf and 2 Cr, and corners with 1 Hf (Hf–C–Hf 180°) and 8 Cr. Through its 3 C, each Cr shares edges with 1 Hf and 2 Cr, and corners with 4 Hf and 5 Cr (Cr–C–Cr 96 to 180°). That count leaves out Al.", "The formation energy is relative to hcp Hf, antiferromagnetic bcc Cr, fcc Al and graphite."]}, "run_times": {"relaxation_and_ground_state": ["The learned potential PET-OMat, first guess at the structure, which DFT may not use (24 atoms): 12 s on 4 vCPUs (AMD EPYC).", "r²SCAN single point (24 atoms, 36 k-points, spin-polarised): 70 s on 4 vCPUs (Intel Xeon).", "r²SCAN single point, 61 runs: from 20 s (24 atoms, 120 k-points, light settings) to 7.1 min (24 atoms, 120 k-points, spin-polarised, light settings) on 16 vCPUs (Intel Xeon), summing to 99 min.", "r²SCAN relaxation, 5 runs (spin-polarised): from 53 s (24 atoms, 147 k-points, 5 steps) to 3.5 min (24 atoms, 120 k-points, 7 steps) on 16 vCPUs (Intel Xeon), summing to 12 min.", "r²SCAN single point, 2 runs (24 atoms, spin-polarised, light settings): 58 s (120 k-points) and 92 s (96 k-points) on 16 vCPUs (Intel Xeon).", "r²SCAN single point with band energies (24 atoms, 297 k-points, bands at 203 k-points, spin-polarised): 3.7 min on 16 vCPUs (Intel Xeon).", "r²SCAN single point with density of states (24 atoms, 72 k-points, 576-point k-mesh for the density of states, spin-polarised): 2.1 min on 16 vCPUs (Intel Xeon).", "r²SCAN+SOC single point with density of states (24 atoms, 72 k-points, 576-point k-mesh for the density of states): 5.6 min on 16 vCPUs (Intel Xeon).", "Together these used 34 vCPU-hours."]}}